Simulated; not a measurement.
{"formula": "NiRh5Zn4", "space_group": "P4/mmm", "property": "plasma frequency and Fermi velocity", "method": {"name": "r²SCAN", "program": "The DFT code and BoltzTraP2 26.3.1", "known_error": "In our tests on 28 metals, its plasma frequencies missed the measured ones by 13% in the median and were mostly too high, most of all in the magnets Fe and FeSn, at 1.7 and 2.6 times the measured."}, "notes": ["BoltzTraP2 interpolated the bands from 952 irreducible k-points. The sums over the Fermi surface are at 300 K, without spin–orbit coupling. The plasma frequency is Drude's, unscreened. All electrons are taken to have one mean free path λ, which isn't calculated. Correlations that make electrons heavier are left out.", "These are the figures of the magnetic order that is given, and can change much with that order.", "The remaining notes are on the crystal's structure and ground state.", "r²SCAN can give a metal moments that are too large, or that the real one lacks, and can choose the wrong order."], "caution": "The crystal's structure or ground state is in some doubt; see the notes after the results.", "values": {"plasma_frequency_eV": 5.94, "rms_fermi_velocity_1e5_m_per_s": 5.86, "resistivity_times_mean_free_path_1e-16_ohm_m2": 8.9, "lowest_plasma_frequency_eV": 4.8, "highest_plasma_frequency_eV": 6.44, "resistivity_times_mean_free_path_along_best_axis_1e-16_ohm_m2": 7.29, "resistivity_times_mean_free_path_along_worst_axis_1e-16_ohm_m2": 15.9, "spin_polarisation_of_current_percent": 13}, "structure": {"cell": {"a": 2.976, "c": 14.863}, "sites": [["Ni", "1a", 0, 0, 0], ["Rh", "1d", 0.5, 0.5, 0.5], ["Rh", "2h", 0.5, 0.5, 0.0957], ["Rh", "2h", 0.5, 0.5, 0.2979], ["Zn", "2g", 0, 0, 0.1981], ["Zn", "2g", 0, 0, 0.3992]], "relaxed_in": "r²SCAN", "starting_structure": "a calculated one from the Alexandria database"}, "ground_state": {"method": "r²SCAN", "program": "dft", "energy_above_hull_meV_per_atom": 19, "magnetic_order": "ferromagnetic", "kind_of_order_is_decided_in_this_method": false}, "notes_on_the_results": {"notes": ["The plasma frequency is 6.44 eV in the ab plane and 4.80 along c, with a root mean square of 5.94.", "The resistivity times λ is 7.29 × 10⁻¹⁶ Ω m² in the ab plane and 15.9 along c, with a harmonic mean of 8.90.", "The mean plasma frequency is 4.47 eV for the majority spin and 3.92 eV for the minority spin, which add in squares. In these sums the two spins have 0.21 and 0.31 states per eV and atom, with root-mean-square velocities of 6.93 and 5.01 × 10⁵ m/s. With one relaxation time, the current's spin polarisation is 13%, in favour of the majority spin.", "The remaining notes are on the crystal's structure and ground state.", "The magnetic order is undecided, since the lowest states are too close to rank with confidence."]}, "run_times": {"this_property": ["r²SCAN single point with band energies, 8 runs (10 atoms, 676 k-points, spin-polarised): from 19 s (bands at 77 k-points) to 42 s (bands at 320 k-points) on 16 vCPUs (AMD EPYC), summing to 4.2 min.", "BoltzTraP2, band interpolation and Boltzmann transport, 4 runs (10 atoms): from 16 s (27 bands, 156 irreducible k-points) to 30 s (27 bands, 952 irreducible k-points) on 4 vCPUs (AMD EPYC), summing to 88 s.", "Together these used 72 vCPU-minutes."]}}